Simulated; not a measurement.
{"material": "amorphous Ta₄₇W₂₀Ti₁₁Te₂₂ oxide", "family": "optical oxide films and glasses", "design": {"base": "Ta", "second": "Te", "second_percent": 22, "third": "Ti", "third_percent": 11, "fourth": "W", "fourth_percent": 20}, "nominal_atomic_percent": {"O": 70.89, "Ta": 13.68, "Te": 6.4, "Ti": 3.2, "W": 5.82}, "method": "The learned potential PET-MAD-S 1.6 cooled 6 melts of about 102 atoms (starting temperature 4000 to 4300 K) at 87 to 94 K/ps, with its pressure corrected to DFT's, to 45% of their starting temperature, and then to 300 K in a few ps. r²SCAN+rVV10 then relaxed each glass's atoms and volume at 0 K. Springs kept the hot anions from pairing. So fast a quench leaves more disorder than a real glass has, and the composition may really crystallise or unmix. VASP then calculated the cells in r²SCAN+rVV10 at one k-point, without spin. A cell counts as relaxed if no force is over 0.15 eV/Å. A learned potential proposes how the ions follow a strain or a field, and directions in which it slides are pinned. That can leave one cell's modulus a fifth too high. The moduli are Voigt's averages, an upper bound. Neighbours are counted within 1.32 times the cation's usual distance to its three nearest anions, and their means are over the cations. The mean bond length averages each kind of bond's median. The formation energy is from the elements' crystals and molecules, whose runs had their own cutoff and k-meshes, with no correction. The electrons' responses are plain r²SCAN's. The spectrum is of independent electrons on a finer mesh, with the empty bands raised by HSE06's shift. Tauc's line is fitted where α is 30,000 to 200,000 per cm, and no gap is given where it ends well below the cells' lowest transitions. The index is at 633 nm, from ε∞ in a finite field, with that spectrum's dispersion.", "check_against_measurements": {"summary": "Against measurements on dense films and bulk glasses of oxides and oxynitrides, this method's mean error, and its root-mean-square error in a change, were: density 1% low and 5% (45 cases); Young's modulus 18% low and 21% (29 cases); index 1% high and 3% (34 cases); dielectric constant κ 3% low and 37% (76 cases); Tauc gap 13% low and 23% (31 cases, and 1 with no value). Over amorphous materials of all sorts, they were 1% high and 2% for 50 bond lengths, and 1% high and 13% for 53 coordination numbers. No formation energy or thermal conductivity was compared.", "properties": {"density": {"bar": "met", "least_change_taken_as_resolved": "12%"}, "Young's modulus": {"bar": "missed, with an error in a change of 21% (23% among films), against a bar of 11% and 64% for predicting no change", "least_change_taken_as_resolved": "26%"}, "refractive index": {"bar": "missed, with an error in a change of 4.1% among films, against a bar of 3.5% and 19% for predicting no change", "least_change_taken_as_resolved": "7%"}, "dielectric constant κ": {"bar": "missed, with an error in a change of 37% (45% among films), against a bar of 15% and 90% for predicting no change", "least_change_taken_as_resolved": "57%"}, "Tauc gap": {"bar": "missed, with an error in a change of 23%, against a bar of 9% and 39% for predicting no change", "least_change_taken_as_resolved": "26%"}, "mean bond length": {"bar": "missed, with an error in a change of 2.7% among films, against a bar of 2% and 22% for predicting no change", "least_change_taken_as_resolved": "4%"}, "mean coordination number": {"bar": "missed, with an error in a change of 13% (15% among films), against a bar of 10% and 69% for predicting no change", "least_change_taken_as_resolved": "17%"}}}, "density_g_per_cm3": {"mean": 6.341, "standard_error": 0.032, "cells": 6}, "youngs_modulus_gpa": {"mean": 70.205, "standard_error": 2.519, "cells": 6}, "refractive_index": {"mean": 2.097, "standard_error": 0.007, "cells": 4}, "static_dielectric_constant": {"mean": 19.73, "standard_error": 0.754, "cells": 4}, "tauc_gap_ev": {"mean": 4.056, "standard_error": 0.052, "cells": 4}, "mean_coordination": {"mean": 5.135, "standard_error": 0.017, "cells": 6}, "mean_bond_length_angstrom": {"mean": 1.929, "standard_error": 0.003, "cells": 6}, "formation_energy_ev_per_atom": {"mean": -2.502, "standard_error": 0.015, "cells": 6}, "reuss_lower_bound_on_youngs_modulus_gpa": 61.265, "neighbours": {"O": {"Ta": {"number": 1.124, "median_distance_angstrom": 1.968}, "Te": {"number": 0.323, "median_distance_angstrom": 1.909}, "Ti": {"number": 0.23, "median_distance_angstrom": 1.903}, "W": {"number": 0.429, "median_distance_angstrom": 1.856}}, "Ta": {"O": {"number": 5.81, "median_distance_angstrom": 1.968}}, "Te": {"O": {"number": 3.59, "median_distance_angstrom": 1.909}}, "Ti": {"O": {"number": 5.263, "median_distance_angstrom": 1.903}}, "W": {"O": {"number": 5.167, "median_distance_angstrom": 1.856}}}, "spectrum": {"note": "Near and below the gap it includes the defect states that so fast a quench leaves.", "photon_energy_ev": [3.1, 3.6, 4.1, 4.6, 5.1, 5.6, 6.1, 6.6, 7.1], "epsilon_2": [0.0, 0.0, 0.081, 0.675, 2.404, 4.4, 5.487, 5.631, 5.343]}, "notes_on_the_results": {"remarks": ["HSE06's highest filled and lowest empty levels at Γ, which may be a defect's, lie 4.19, 3.65, 3.96, 3.91 eV apart in the cells. It puts the six levels on each side of the gap 1.01 eV further apart, on average, than r²SCAN does.", "Tauc's line is fitted to the cells' mean r²SCAN spectrum of independent electrons, raised by that much, where α is 30,000 to 200,000 cm⁻¹. α first reaches 10,000 cm⁻¹ at 4.20 eV and 100,000 cm⁻¹ at 4.80 eV.", "The cells' own indices are 2.087, 2.087, 2.098, 2.117, and those cells' mean density is 6.332 g/cm³."]}, "run_times": ["melt and quench on the learned potential PET-MAD-S 1.6 (with VASP's single points, to correct its pressure), 6 runs (100 to 103 atoms): 7,285 to 11,240 s each on 4 vCPUs (AMD EPYC).", "r²SCAN+rVV10 relaxation in VASP, 6 runs (100 to 103 atoms): 661 to 3,902 s each on 16 vCPUs (AMD EPYC, Intel Xeon).", "r²SCAN response to a field in VASP, 4 runs (100 to 103 atoms): 2,985 to 5,094 s each on 16 vCPUs (AMD EPYC).", "r²SCAN response to a field in VASP (again, by damped steps, as the Born charges had missed their sum rule) (100 atoms): 3,833 s on 16 vCPUs (AMD EPYC).", "r²SCAN+rVV10 force constants in VASP, 4 runs (100 to 103 atoms): 685 to 2,546 s each on 16 vCPUs (AMD EPYC).", "r²SCAN+rVV10 elastic constants in VASP, 6 runs (100 to 103 atoms): 1,175 to 1,677 s each on 16 vCPUs (AMD EPYC, Intel Xeon).", "HSE06 levels in VASP, 4 runs (100 to 103 atoms): 256 to 308 s each on 16 vCPUs (AMD EPYC, Intel Xeon).", "r²SCAN optical spectrum in VASP, 4 runs (100 to 103 atoms): 592 to 1,199 s each on 16 vCPUs (AMD EPYC, Intel Xeon)."]}